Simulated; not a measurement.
{"formula": "HgAs", "space_group": "R-3m", "property": "orbital make-up of the electronic states", "method": {"name": "r²SCAN+rVV10, with Löwdin's projections of the states", "program": "our DFT code", "known_error": "In our tests on 61 crystals, our DFT code and VASP agreed within 0.05 eV on a centre and 1 point on a share nine times in ten, but another choice of orbitals often changes a share by 10 to 60% of itself, and typically moves a centre by 0.1 eV, or by 0.3 for an early metal's d and 0.7 for a metal's p."}, "notes": ["Our DFT code projects the states on free atoms' orbitals, made orthogonal by Löwdin's method, and our own script averages over energy, so counts and shares are approximate.", "A shell's centre is the mean energy of the middle 80% of its filled states, over all its element's atoms, and its marks are the means around their 10% and 90% points. Its count includes its share of the bonds, so a formally empty shell has one too.", "Energies are from the valence-band top, and states are counted down to −17 eV. A shell may have gaps between its marks, so its centre is a mean and needn't be a level. Weight in a distant band can pull a mark far out, and the centre too.", "The shares of the highest filled and the lowest empty state are means over any states that are degenerate with them. Those within 0.3 eV can differ, since a flatter band nearby can outweigh that state.", "These states are calculated without spin–orbit coupling, which would split Hg 5d.", "The remaining notes are on the crystal's structure and ground state.", "With spin–orbit coupling a gap in r²SCAN+rVV10 is usually too narrow, so it needn't be nearer the real one than the gap without."], "caution": "Some of these results are doubtful; see the notes after them.", "structure": {"cell": {"a": 3.531, "c": 29.965}, "sites": [["Hg", "6c", 0, 0, 0.1217], ["As", "6c", 0, 0, 0.3564]], "relaxed_in": "r²SCAN+rVV10", "starting_structure": "a calculated one from the Alexandria database"}, "values": {"filled_shells": {"Hg 5d": {"electrons_per_atom": 10.0, "centre_eV": -6.17, "lower_mark_eV": -6.6, "upper_mark_eV": -5.7}, "As 4s": {"electrons_per_atom": 1.8, "centre_eV": -10.61, "lower_mark_eV": -14.3, "upper_mark_eV": -4.0}, "As 4p": {"electrons_per_atom": 3.2, "centre_eV": -3.72, "lower_mark_eV": -9.5, "upper_mark_eV": -1.2}}, "shares_within_0.3_eV_of_the_valence_band_top_percent": {"As 4p": 58, "As 4s": 12, "Hg 5d": 2, "the rest": 29}, "shares_within_0.3_eV_of_the_conduction_band_bottom_percent": {"As 4p": 33, "As 4s": 1, "the rest": 66}, "shares_of_the_highest_filled_state_percent": {"As 4p": 57, "As 4s": 11, "Hg 5d": 2, "the rest": 30}, "shares_of_the_lowest_empty_state_percent": {"As 4p": 35, "As 4s": 1, "the rest": 63}}, "ground_state": {"method": "r²SCAN+rVV10", "program": "our DFT code", "energy_above_hull_meV_per_atom": 39, "magnetic_order": "none"}, "notes_on_the_results": {"notes": ["The rest of the states lies in shells that aren't named, such as most elements' outer s, or in no orbital, as between the atoms. At the conduction-band bottom it is so large that the named shells are a poor description. Most metals' empty p shells aren't projected on, so their neighbours' counts and shares take in part of that weight.", "The remaining notes are on the crystal's structure and ground state.", "The crystal's relaxation began in space group C2/m with 4 atoms in the primitive cell, and ended within 0.03 Å of the higher symmetry of space group R-3m.", "Started from a learned potential's guess instead, DFT relaxes the crystal into another form, with space group R-3m and 26.46 Å³ per atom, which is 10 meV per atom lower.", "Another structure of this formula, one from Alexandria in space group P-3m1, lies 6 meV per atom below the crystal.", "In r²SCAN+rVV10, a gap as narrow as this crystal's is often half the real one, or less."]}, "run_times": {"this_property": ["Our DFT code, r²SCAN+rVV10 single point with density of states (4 atoms, 300 k-points, 2,166-point k-mesh for the density of states): 10 s on 16 vCPUs (AMD EPYC)."]}}